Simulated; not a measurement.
{"film": "amorphous In–Ga–Zn oxide (In:Ga:Zn = 2:3:1)", "defect": "a doubly ionised oxygen vacancy", "series": "Oxygen vacancies in whole cells of amorphous In–Ga–Zn oxides, from film to film", "method": "Plane-wave PAW DFT in our DFT code, at the one k-point (¼, ¼, ¼) and at the film's own fixed lattice. r²SCAN found the structures, with the middle of a smooth cutoff at 330 eV in the searches and then at 540 eV. HSE06, DD-PBE0 and HISS are single points at those structures, at 510 eV. DD-PBE0 has 1/ε∞ = 0.282 of exact exchange, by the film's calculated ε∞, and HISS is a double range-separated hybrid. An even number of electrons was relaxed without spin, and then tested for a lower magnetic state in r²SCAN, but not in the hybrids. \"HSE06, relaxed\" has each structure converged again in HSE06. The search alone was at the k-point (½, ½, ½). A site is named by the metals about its O in the perfect film. A vacancy's site is the O's place that is left over when all O are matched to those by the least movement. The vacancy was relaxed at every O, and again with each near O halfway into it. Further starts came from a learned potential, which relaxed nine hard shakes at every O, and annealed the 16 lowest sites for 16 ps at up to 900 K. The neutral vacancy was relaxed at every O and about the lowest ionised forms, with metals drawn together, but had no anneal of its own, which may raise the level. A neutral form counts only if it keeps its electrons, though one that gives them to the conduction band may lie lower. A minimum or a hop wasn't kept if its atoms that move over 0.5 Å (16 or more, for a neutral form) form a chain across the cell, and so join their own images. A glass can relax for good when it's disturbed. So at low or limiting minima the defect was undone and the film relaxed, and any gain of over 0.05 eV was added back there, and at each minimum that is nearer to that film than to the first. That test can miss a gain, so a low site may still owe some of its depth to one. It can also find a gain that a form hadn't taken, which puts that form too high. A vacancy's O was put back in its own place and in other holes, 24 of them for the lowest sites. A minimum's chain across the cell was counted from the first film. But once the search had ended, up to two refused minima of charge +2 were tested further, if they lay over 0.05 eV under the lowest and had no chain as counted from a film that had relaxed for good. Each was kept if it stayed that low after more tests for a gain, and also after allowing for its change against plain vacancies in a cell four times as large. A gain that those tests found was also added back at any kept minimum that is nearer to its film than to every earlier one. The table's energies are r²SCAN single points at 540 eV on the search's structures. An O's lowest minimum may also be one that the search for hops came upon, and the low sites were searched hardest. The cell's lowest were relaxed again at 540 eV. A linear fit of ours, of the hybrids' energies to interatomic distances, then picked any further minima of charge +2 that a hybrid might put under the lowest, and up to three of those were converged too. One was passed over if it lay in another relaxed film, or if its own or a neighbour's undoing showed a gain in r²SCAN, or by that fit one of over half its depth in a hybrid. No value is the fit's. A formation energy has the Fermi level at the same method's conduction edge, with the atoms at rest, counts O from ½O₂ and H from ½H₂, and has Kumagai and Oba's correction for a charge's images, as the mean over the cell's converged structures at that charge. The level is the Fermi level at which the lowest forms that were found at the two charges tie, wherever they lie in the cell. It's counted from that edge, so one in the gap is negative. Lengths, charges and harmonic wavenumbers are r²SCAN's. In, Ga and Zn count as bonded to O within 2.65, 2.35 and 2.5 Å, and to H within 2.45, 2.2 and 2.25. A bond to O is broken or made if it passes that by 0.15 Å on both sides.", "film's_making": "The film is modelled by 8 cubic, periodic and stoichiometric cells of 174 atoms, with no surface and no hydrogen of their own. A learned potential cooled each from a melt, at 10 K/ps from 1,900 to 700 K, at no pressure. r²SCAN relaxed the cells to zero pressure, though a cube keeps a shear stress of about 1 GPa, and aged them: it put a vacancy (neutral, and +2) or a proton at each O, or a hydride beside each metal atom, relaxed, undid that and relaxed again, and kept any form that was over 0.04 eV lower with no O–O or metal–metal bond. A wider search can still find lower ones. A sputtered or ALD film isn't made so, and its structure may differ.", "known_errors": "In six cells of different compositions, r²SCAN's search for the ionised vacancy went on with more starts at every O, about 65% more hops and a longer anneal at 1,000 K, which lowered the lowest site in two, by 0.05 and 0.15 eV (2 and 10% of the long-range barrier). None of those cells was of lowered density. A minimum that is nearer to several relaxed films than to the first takes the greatest of their gains, which may be too much. At the search's own sites every method takes r²SCAN's gain, which the lowest has in about a third of the cells. Some of a site's depth in a hybrid may be a gain of the film's that r²SCAN lacks. The remaining tests were of defects at single sites in such films. Forms in five compositions were relaxed again in cells eight times as large, in r²SCAN at the lower cutoff and with no new search. Some bare vacancies then gave their electrons to the band, and fell by 0.4 to 1.5 eV (30% of r²SCAN's gap or more), so the small cell can hold forms that a film wouldn't. They were all three neutral ones whose filled level lay within 0.3 eV of the conduction edge, three of 13 from there to 0.7, and seven of nine at +1 within 0.6, but none of 13 deeper forms. With electrons kept at the defect, 39 levels moved by 0.05 eV (root mean square; 4% of that gap), and 81 formation energies by 0.06, but 20 others, in which more than five atoms move over 0.5 Å, by 0.18 (15%). At the same structures, 16 r²SCAN levels differed in VASP by 0.04 eV, and 40 formation energies by 0.07 (root mean squares; 3 and 5% of the gap). From each method's conduction edge, 29 levels lay on average 0.57 eV higher in r²SCAN than in the RPA with G₀W₀'s edge, and 0.40 higher in HSE06 (19 and 14% of G₀W₀'s gap). DD-PBE0's and HISS's differed from the RPA's by 2 and 5% of it (root mean squares), though their gaps are 17% wider.", "lab_check": "We found no measured thermodynamic level or formation energy of this defect in an amorphous film, so those and their trends with composition are unchecked. In crystalline ZnO, each method makes the vacancy deep, with no stable +1 charge, as is observed. Its filled level's depth there was 32% (1.0 eV) less than its absorption peak's energy in HSE06, which misses our bar of 0.8 eV, and 9 to 11% less in DD-PBE0 and HISS. With no bar set, 53 neutral vacancies' filled levels in amorphous InGaZnO₄ were compared with the mean optical depths of states in two sorts of transistor, which were put down to vacancies only by comparison with DFT. On average HSE06's were 17 and 31% too shallow, DD-PBE0's 36 and 13% too deep, and HISS's within 15%. HSE06's gap of amorphous InGaZnO₄ is 21% under measured ones, and DD-PBE0's and HISS's are 8 to 9% over.", "cell": {"name": "cell 1", "atoms": "In24 Ga36 Zn12 O102", "side_Å": 13.03, "film's_density_g/cm³": 5.81, "defects_per_cm³": "5e+20"}, "table_in_r²SCAN": {"columns": "the O that was taken out and its metals; after a plain relaxation, the O whose place is vacant, the furthest move of an atom in Å and the energy; and the energy of the lowest minimum that was found with the first O's place vacant. Energies are in eV, over the table's lowest.", "rows": ["72 InGaZn 72 0.6 2.47 1.84", "73 Ga2Zn2 167 3.2 0.88 1.99", "74 InGa2 102 1.5 1.35 1.00", "75 In3Zn 75 0.7 1.57 1.33", "76 Ga3 76 1.4 2.16 2.16", "77 Ga3Zn 77 1.2 3.23 3.23", "78 Ga3 78 1.1 1.61 0.98", "79 InGa2 79 1.1 2.64 2.60", "80 Ga2Zn 80 0.8 3.66 3.04", "81 Ga2Zn2 81 0.5 1.60 1.05", "82 In2GaZn 82 1.1 1.02 0.58", "83 GaZn3 98 2.9 1.80 none", "84 InGaZn 84 0.9 3.42 3.42", "85 InGa2Zn 85 1.1 2.49 2.38", "86 InGa2 154 2.9 0.29 1.53", "87 In2Ga 87 1.2 1.82 1.82", "88 Ga3 88 1.2 2.60 2.60", "89 InGaZn 89 1.0 3.65 3.65", "90 In3 90 0.5 1.79 1.79", "91 InGa2 91 1.2 2.91 2.91", "92 InGaZn 92 1.1 2.05 2.05", "93 Ga3 93 1.0 2.58 2.58", "94 In2Ga 159 2.3 1.23 2.82", "95 InGa2 92 2.8 2.05 none", "96 InGa2 96 1.2 2.62 2.62", "97 In4 97 0.9 2.05 1.60", "98 GaZn2 98 1.1 1.80 1.80", "99 InGa2 99 0.8 2.25 1.95", "100 InGa2 100 0.6 2.40 1.08", "101 In2GaZn 101 1.0 2.44 2.44", "102 InGaZn 102 0.8 0.91 0.53", "103 InGa2 103 1.3 1.60 1.52", "104 InGa2 104 1.2 2.62 2.29", "105 In2Ga2 105 1.2 4.35 4.35", "106 In2Zn2 106 0.5 2.93 2.08", "107 In2Ga 107 0.3 1.75 1.75", "108 InGa2Zn 108 0.8 3.16 2.38", "109 In2Ga 109 0.7 2.00 1.63", "110 InGa2 110 0.8 2.60 2.25", "111 In3 111 1.5 0.88 0.63", "112 InGaZn 112 1.4 2.29 2.19", "113 In2Ga 113 0.7 0.73 0.73", "114 Ga2Zn 114 1.2 1.06 1.02", "115 Ga3 115 1.1 3.74 3.74", "116 In3 116 0.5 1.87 1.65", "117 In2Zn2 117 0.6 1.92 1.92", "118 In2Ga 118 1.3 2.22 2.22", "119 Ga2Zn 119 1.1 2.11 2.09", "120 Ga2Zn 120 1.1 0.95 0.94", "121 InGa2 154 1.9 0.26 none", "122 Ga2 122 1.0 1.64 1.40", "123 InGaZn 123 0.9 2.34 2.34", "124 In3Zn 82 2.4 0.57 2.29", "125 In3Ga 125 0.6 3.74 3.74", "126 Ga3 126 1.2 3.47 3.39", "127 InGa2 127 0.8 3.27 3.27", "128 InGa2 134 2.5 1.67 2.80", "129 Ga3 129 1.3 2.49 2.21", "130 In3 130 0.8 1.78 1.78", "131 InGa2Zn 131 1.0 2.83 2.83", "132 InGa2Zn 132 1.1 1.42 1.41", "133 In3Zn 133 0.4 1.66 1.66", "134 In2Ga2 134 1.0 1.67 1.67", "135 InGa3 135 1.2 1.42 1.42", "136 Ga2Zn 136 1.2 2.27 2.04", "137 In2Ga 113 2.0 1.07 2.06", "138 Ga3Zn 138 1.0 2.01 1.92", "139 InGaZn 139 0.9 2.00 1.68", "140 In2Ga2 113 2.1 0.73 1.86", "142 InGa2Zn 142 1.1 2.16 2.16", "143 In2Ga 143 1.1 2.24 2.24", "144 InGa2 144 1.1 1.32 1.06", "145 InGaZn2 145 0.5 2.27 1.62", "146 In2Ga 146 0.8 1.26 0.42", "147 In2Ga 147 0.9 1.45 1.45", "148 InGaZn 148 1.1 1.22 1.07", "149 InGaZn 149 0.8 2.07 2.05", "150 InGaZn 118 2.1 2.22 3.10", "151 In2GaZn 151 0.7 3.44 3.28", "152 InGaZn2 152 1.2 1.76 1.23", "153 In3Zn 153 0.5 2.21 2.21", "154 InGaZn 154 1.0 0.00 0.00", "155 InGaZn2 160 2.1 2.25 3.18", "156 In2GaZn 156 1.2 2.05 1.48", "157 In3Ga 157 1.2 1.86 1.86", "158 In3 158 0.5 2.65 2.60", "159 InGa3 159 1.0 1.10 0.89", "160 Ga3 160 0.7 1.36 1.35", "161 InGa2 161 1.2 1.99 1.55", "162 InGa2 162 0.7 2.31 2.09", "163 In2Zn 163 1.4 0.89 0.78", "164 Ga3 164 1.1 2.17 2.17", "165 In2Ga 165 1.0 4.18 4.18", "166 InGa2 166 1.4 1.74 1.53", "167 InGa2Zn 167 0.9 0.94 0.88", "168 In2Ga 168 1.1 2.03 2.03", "169 InGa2 169 1.1 1.69 1.33", "170 InGaZn 170 1.0 2.19 2.18", "171 In3Zn 171 0.8 1.71 1.63", "172 Ga3 172 1.0 2.58 1.65", "173 In2GaZn 173 1.1 2.89 2.89"], "after_a_plain_relaxation": {"mean_eV": 2.03, "standard_deviation_eV": 0.85, "mean_by_metals_eV": {"In3Zn": "1.54 at 5 sites", "In3": "1.79 at 5 sites", "In2Ga": "1.83 at 12 sites", "InGa2": "1.98 at 19 sites", "Ga2Zn": "2.01 at 5 sites", "InGaZn": "2.06 at 13 sites", "InGaZn2": "2.09 at 3 sites", "InGa2Zn": "2.17 at 6 sites", "In2Ga2": "2.25 at 3 sites", "In2GaZn": "2.37 at 5 sites", "Ga3": "2.48 at 10 sites"}}}, "O_whose_plain_relaxation_failed_or_spanned_the_cell": {"In2Ga2": 1}, "cell's_gap_eV": {"r²SCAN": 1.36, "HSE06": 2.52, "DD-PBE0": 3.54, "HISS": 3.45, "HSE06, relaxed": 2.57}, "lowest_at_charge_+2": [{"site": "O 154 (InGaZn)", "its_metals_in_the_perfect_film_(and_how_many_O_each_has)": "Ga at 1.82 Å (4 O), Zn at 1.92 Å (4 O), In at 2.10 Å (6 O)", "film's_change": {"furthest_move": "Ga by 0.98 Å", "move_over_0.5_Å": "1 Ga and 3 O", "bonds_broken": "2 Zn–O", "bonds_made": "1 In–O, 2 Ga–O and 1 Zn–O"}, "atoms_within_3.5_Å_xyz": "Zn 1.13 1.31 -0.80; O 0.19 1.95 0.74; O 2.10 -0.54 -0.44; In -1.91 1.09 0.45; O -1.94 0.32 -1.48; O -2.28 -1.46 0.35; Ga 2.04 -1.38 1.30; O 0.46 -2.52 1.23; O 1.31 -0.19 2.63; Ga -1.06 -2.84 0.12; Ga 0.43 1.55 2.59; In 1.42 -1.95 -1.94; O -1.45 1.07 2.61; O 0.40 2.03 -2.40; O -0.45 -2.77 -1.60; O 0.77 -0.45 -3.22", "formation_energy_eV": {"r²SCAN": 1.82, "HSE06": 2.07, "DD-PBE0": 2.99, "HISS": 3.19, "HSE06, relaxed": 2.12}}, {"site": "O 154 (InGaZn)", "its_metals_in_the_perfect_film_(and_how_many_O_each_has)": "Ga at 1.82 Å (4 O), Zn at 1.92 Å (4 O), In at 2.10 Å (6 O)", "film's_change": {"furthest_move": "Ga by 1.00 Å", "move_over_0.5_Å": "2 Ga, 1 In and 4 O", "bonds_broken": "1 In–O, 1 Ga–O and 2 Zn–O", "bonds_made": "2 In–O, 3 Ga–O and 1 Zn–O"}, "atoms_within_3.5_Å_xyz": "Zn 1.04 1.30 -0.81; O 0.18 1.97 0.75; O 2.01 -0.54 -0.40; In -1.90 1.04 0.45; O -1.63 0.25 -1.53; O -2.20 -1.44 0.42; Ga 2.03 -1.40 1.34; O 0.45 -2.59 1.26; O 1.29 -0.20 2.64; In 1.28 -1.93 -1.88; Ga 0.43 1.56 2.59; O -0.71 -2.61 -1.57; Ga -1.10 -2.93 0.29; O -1.45 1.12 2.63; Ga -2.39 -1.46 -1.61; O 0.41 2.10 -2.42; O 0.82 -0.41 -3.20", "formation_energy_eV": {"r²SCAN": 1.85, "HSE06": 2.12, "DD-PBE0": 3.04, "HISS": 3.26, "HSE06, relaxed": 2.18}}], "lowest_at_charge_0,_from_218_starts": [{"site": "O 159 (InGa3)", "trapped_electrons": {"of_the_highest_filled_level": "In with 3 O has 29% (and gains 0.82 e), Ga with 4 O has 11% (and gains 0.29 e)", "closest_of_those_metals": "In–Ga at 2.71 Å, against 3.32 in the perfect film"}, "film's_change": {"furthest_move": "O by 0.95 Å", "move_over_0.5_Å": "3 O", "bonds_broken": "3 In–O and 1 Zn–O", "bonds_made": "2 Ga–O"}, "atoms_within_3.5_Å_xyz": "In -1.01 -0.64 1.37; O 1.69 -0.47 -0.74; Ga -1.55 0.94 -0.77; Ga 1.56 1.39 -0.78; O -0.10 2.09 -0.94; Ga 0.49 -1.37 -1.82; O -1.13 -0.48 -2.03; O 0.15 -2.31 1.99; O -3.22 0.85 0.11; O -0.10 -3.07 -1.36; O 2.70 1.95 0.56; Zn 2.17 -1.69 2.16", "formation_energy_eV": {"r²SCAN": 2.84, "HSE06": 2.54, "DD-PBE0": 2.59, "HISS": 2.84, "HSE06, relaxed": 2.49}}, {"site": "O 159 (InGa3)", "trapped_electrons": {"of_the_highest_filled_level": "In with 3 O has 29% (and gains 0.83 e), Ga with 4 O has 10% (and gains 0.27 e)", "closest_of_those_metals": "In–Ga at 2.75 Å, against 3.32 in the perfect film"}, "film's_change": {"furthest_move": "O by 0.73 Å", "move_over_0.5_Å": "2 O", "bonds_broken": "3 In–O", "bonds_made": "1 Ga–O"}, "atoms_within_3.5_Å_xyz": "In -0.99 -0.61 1.36; O 1.68 -0.44 -0.74; Ga -1.58 0.97 -0.81; Ga 1.54 1.42 -0.76; Ga 0.47 -1.33 -1.81; O -0.12 2.12 -0.94; O -1.15 -0.45 -2.05; O 0.17 -2.31 1.98; O -0.14 -3.04 -1.38; O -3.23 0.85 0.09; O 2.68 2.00 0.59; Zn 2.16 -1.67 2.17", "formation_energy_eV": {"r²SCAN": 2.86, "HSE06": 2.55, "DD-PBE0": 2.6, "HISS": 2.82, "HSE06, relaxed": 2.51}}], "level_(+2/0)_from_the_conduction_edge_eV": {"r²SCAN": 0.51, "HSE06": 0.24, "DD-PBE0": -0.2, "HISS": -0.19, "HSE06, relaxed": 0.19}, "methods_agree_on_its_sign": false, "notes": ["The defect was undone at 33 minima of charge +2, and the film gained under 0.05 eV at each."], "run_times": ["rough r²SCAN relaxations of a search, in our DFT code, 128 runs (173 to 174 atoms): 13 to 65 s each on one H200.", "relaxations with a learned potential, and not DFT, 2 runs (173 atoms): 44 to 49 s each on one shared H100.", "anneals by molecular dynamics, and relaxations with a learned potential, and not DFT, 2 runs (173 atoms): 165 to 223 s each on one shared H100.", "r²SCAN single points at the search's sites, with the search for lower states, in our DFT code, 7 runs (173 atoms): 67 to 105 s each on one H200.", "r²SCAN relaxation and single point, in our DFT code, 9 runs (173 to 174 atoms): 13 to 21 s each on one H200.", "single points in HSE06, DD-PBE0, HISS, with the search for lower states, in our DFT code, 20 runs (173 to 174 atoms): 38 to 68 s each on one H200.", "HSE06 relaxation and single point, in our DFT code, 9 runs (173 to 174 atoms): 24 to 27 s each on one H200.", "single points in r²SCAN, HSE06, DD-PBE0, HISS, with the search for lower states, in our DFT code (174 atoms): 138 s on one H200.", "single points in HSE06, with the search for lower states, in our DFT code (174 atoms): 40 s on one H200.", "the whole cell's rough r²SCAN force constants, by finite differences, in our DFT code, 17 runs (173 atoms): 119 to 155 s each on one H200.", "r²SCAN saddle search and single point, in our DFT code, 11 runs (173 atoms): 13 to 19 s each on one H200.", "HSE06 saddle search and single point, in our DFT code, 11 runs (173 atoms): 26 to 48 s each on one H200.", "the molecule O₂ in each method, in our DFT code (2 atoms): 42 s on one H200."]}